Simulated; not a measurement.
{"step": "Si–H + H′₂ → Si–H′ + HH′", "site": "a dangling bond on Si, backed by three Si", "place": "0.6 Å into the Si from interface 1, the upper (001) face of Si under HfSiO₄", "stack": "HfSiO₄ on Si(001)", "series": ["a molecule that takes the H off one passivated site (at H114, a dangling bond on Si, backed by three Si) in a stack of HfSiO₄ on Si(001), by the molecule", "the step X–H + H′₂ → X–H′ + HH′ (X is the site's own atom), at the dangling bonds in a stack of HfSiO₄ on Si(001)"], "model": "The clean cell has 234 atoms and is 10.9 × 10.9 Å in the plane. It repeats 17 Å of Si and 16 Å of amorphous HfSiO₄, with no vacuum. The cell is a periodic stack of 17 Å of Si(001), at its own r²SCAN lattice in the plane, and 16 Å of amorphous HfSiO₄, of about 5.5 g/cm³. The channel's two faces have 24 Si–O and 4 Si–H bonds, and 2 Si–Si between their own atoms. The film has just enough oxygen to close every shell. The learned potentials NEP89 and PET-MAD melted the film and cooled it over about 160 ps, with restraints that kept the faces' chosen bonds, the layers and a small dipole, and kept it from crystallising. It was chosen from several such quenches for a clean gap and a weak field in the channel, in r²SCAN. r²SCAN made and undid 24 defects in it, to let it settle, and relaxed its atoms and its period. A real interface has many local structures, and this is only one model.", "method": "Plane-wave PAW DFT in our DFT code, with waves that fade out about a cutoff of 510 eV and end at 561, the one k-point (¼, ¼, ¼) and 0.01 eV of Gaussian smearing. A model of springs sketched routes for this step, with its possible partners and the sides from which they meet. A learned potential followed those, and proposed 2 routes. The meta-GGA r²SCAN took a single point at each one's top, and relaxed the ends of each, with all atoms free in a fixed lattice. It ran a climbing-image nudged elastic band of five inner images on 1 of them. The screened hybrid HSE06 then relaxed that route's ends and band again. The values in the double range-separated hybrid HISS are single points on HSE06's structures. The values in r²SCAN+rVV10 and the GGA RPBE are single points on r²SCAN's structures. The periodic images of each stage's fitted dipole are removed by this study's own model of layered dielectrics. Every functional's start, top and end were solved with a search for lower electronic states. This is one step at one site of one model, and another mechanism can be lower. The energies have no vibrations, tunnelling or temperature.", "known_errors": "Against 10 measured activation energies of H₂'s reaction with dangling bonds and of the H's loss, with zero-point terms, HSE06 was 0.35 eV off on average (16% of their size). That missed our marks, but beat predicting no change between like cases. The others' mean misses were: HISS 0.36 eV (17%), r²SCAN 0.39 eV (18%). At the Si and Ge of a channel, its barriers counted from H₂ in the gas were on average 0.33 eV too low (21%), and its energies to free an H atom 0.48 eV too high (18%). Some of the measured barriers count from H₂ dissolved in the oxide, which could move that first error by 0.1 eV (6%) either way. Those are all in Si, SiGe, SiC or SiO₂, and no other material's, passivant's or step's energy was checked. In 162 cases drawn at random, a wider search from another seed found a top over 0.1 eV lower in r²SCAN for 11, by up to 1.05 eV (65% of its barrier). In 124 cases, VASP's r²SCAN barrier on the same structures differed by 0.01 eV on average (0.9%).", "conventions": "The reaction energy is the end's less the start's. Each is this route's own local minimum, with the reactants or the products side by side, and their lowest form can lie well under it. Atoms keep their numbers in the clean stack, but for added ones and the site's own H, which follow those, and z runs across the layers. Each near atom is given in one periodic image, so a bond may cross the cell's edge. An IAO charge is an atom's charge in our DFT code's intrinsic atomic orbitals.", "bonds_in_HSE06": {"broken": ["Si103–H235", "H236–H237"], "formed": ["Si103–H236", "H235–H237"]}, "barrier_eV": {"HSE06": 1.57, "HISS": 1.77, "r²SCAN": 1.6, "r²SCAN+rVV10": 1.55, "RPBE": 1.46}, "reverse_barrier_eV": {"HSE06": 1.57, "HISS": 1.77, "r²SCAN": 1.6, "r²SCAN+rVV10": 1.55, "RPBE": 1.46}, "reaction_energy_eV": {"HSE06": 0.0, "HISS": 0.0, "r²SCAN": 0.0, "r²SCAN+rVV10": 0.0, "RPBE": 0.0}, "eV over the neutral passivated site alone and H₂ in the gas": {"start": {"HSE06": 0.2, "HISS": 0.15, "r²SCAN": 0.13, "r²SCAN+rVV10": 0.02, "RPBE": 0.47}, "top": {"HSE06": 1.78, "HISS": 1.93, "r²SCAN": 1.73, "r²SCAN+rVV10": 1.57, "RPBE": 1.93}, "end": {"HSE06": 0.2, "HISS": 0.15, "r²SCAN": 0.13, "r²SCAN+rVV10": 0.02, "RPBE": 0.47}}, "agreement_of_the_functionals": {"spread_of_the_barrier": "0.31 eV, or 20% of HSE06's barrier", "all_give_the_reaction_energy_one_sign": true}, "paths": {"HSE06": {"distance_along_it_angstrom": [0.0, 1.35, 2.65, 4.06, 5.23, 6.93, 8.51], "uncorrected_energy_eV": [0.0, 0.79, 1.61, 1.65, 1.61, 1.22, 0.0], "lengths_angstrom": {"Si103–H235": [1.48, 1.49, 2.16, 2.5, 3.0, 2.94, 2.77], "Si103–H236": [2.76, 3.15, 2.93, 2.98, 2.54, 1.54, 1.48], "H235–H237": [2.68, 2.93, 2.07, 1.65, 1.51, 1.46, 0.75], "H236–H237": [0.75, 1.29, 1.5, 1.48, 1.62, 2.61, 2.68]}}, "r²SCAN": {"distance_along_it_angstrom": [0.0, 1.41, 2.72, 3.92, 5.06, 6.75, 8.31], "uncorrected_energy_eV": [0.0, 0.93, 1.61, 1.67, 1.63, 1.23, 0.0], "lengths_angstrom": {"Si103–H235": [1.48, 1.49, 2.2, 2.5, 3.0, 2.94, 2.76], "Si103–H236": [2.75, 3.1, 2.97, 3.0, 2.55, 1.54, 1.48], "H235–H237": [2.69, 2.75, 2.0, 1.66, 1.5, 1.4, 0.75], "H236–H237": [0.75, 1.23, 1.47, 1.46, 1.61, 2.58, 2.69]}}}, "hydrogen's_vibrations_in_r²SCAN": {"moving_atoms_with_all_others_held": ["H235", "H236", "H237"], "harmonic_modes_per_cm": {"start": [291, 315, 433, 544, 583, 686, 745, 2199, 4223], "top": ["350i", 213, 278, 426, 597, 778, 1047, 3287, 4248], "end": [293, 321, 435, 544, 584, 685, 752, 2198, 4221]}, "zero_point_energy_to_add_eV": {"barrier": {"H": 0.053, "D": 0.038}, "reverse_barrier": {"H": 0.052, "D": 0.037}, "reaction_energy": {"H": 0.001, "D": 0.001}}}, "rates": {"about": "Estimates as (kT/h) exp(−barrier/kT), with any zero-point term above, and with no entropy or tunnelling. They are for atoms that already lie as at that end, so the supply of a reactant isn't in them. A barrier under 0.15 eV has none, nor has a path with no top between its ends, or an end that is held or that lies over a dip. The isotope ratio is from the harmonic partition functions of the modes above. An error of 0.1 eV is a factor of 18 at 125 °C, and of 6 at 400 °C.", "forward at 125 °C": {"log10_per_second": {"HSE06": -7.6, "HISS": -10.2, "r²SCAN": -8.0, "r²SCAN+rVV10": -7.4, "RPBE": -6.2}, "spread_in_decades": 4.0, "rate_over_that_with_D_for_every_moving_H": 0.7}, "forward at 400 °C": {"log10_per_second": {"HSE06": 1.0, "HISS": -0.5, "r²SCAN": 0.8, "r²SCAN+rVV10": 1.1, "RPBE": 1.8}, "spread_in_decades": 2.3, "rate_over_that_with_D_for_every_moving_H": 1.0}, "reverse at 125 °C": {"log10_per_second": {"HSE06": -7.6, "HISS": -10.1, "r²SCAN": -8.0, "r²SCAN+rVV10": -7.4, "RPBE": -6.2}, "spread_in_decades": 3.9, "rate_over_that_with_D_for_every_moving_H": 0.7}, "reverse at 400 °C": {"log10_per_second": {"HSE06": 1.0, "HISS": -0.5, "r²SCAN": 0.8, "r²SCAN+rVV10": 1.2, "RPBE": 1.8}, "spread_in_decades": 2.3, "rate_over_that_with_D_for_every_moving_H": 1.0}}, "electrons_in_HSE06": {"gap of Si, eV": 1.13, "start": {"iao_charges": {"H235": -0.05, "H236": -0.03, "H237": 0.06, "Si103": 0.05}}, "top": {"iao_charges": {"H235": 0.02, "H236": 0.02, "H237": 0.39, "Si103": -0.34}, "localised orbitals over the valence edge of Si": [{"eV": 0.45, "spin": "both", "filling": 1.0, "largest_shares": {"Si103": 0.41, "Si92": 0.06}}]}, "end": {"iao_charges": {"H235": -0.03, "H236": -0.05, "H237": 0.06, "Si103": 0.05}}}, "ends_in_HSE06": {"start": [{"atom": "H235", "bonds_angstrom": {"Si103": 1.482}}, {"atom": "H236", "bonds_angstrom": {"H237": 0.753}}, {"atom": "H237", "bonds_angstrom": {"H236": 0.753}}, {"atom": "Si103", "bonds_angstrom": {"H235": 1.482, "Si92": 2.332, "Si93": 2.347, "Si104": 2.402}, "bond_angles_degrees": [106.5, 106.5, 108.5, 108.5, 112.2, 114.4]}], "end": [{"atom": "H235", "bonds_angstrom": {"H237": 0.754}}, {"atom": "H236", "bonds_angstrom": {"Si103": 1.482}}, {"atom": "H237", "bonds_angstrom": {"H235": 0.754}}, {"atom": "Si103", "bonds_angstrom": {"H236": 1.482, "Si92": 2.332, "Si93": 2.347, "Si104": 2.402}, "bond_angles_degrees": [106.5, 106.5, 108.5, 108.5, 112.1, 114.4]}]}, "near_atoms_in_HSE06_angstrom": {"start": {"H237": [-0.36, 0.89, -0.46], "O183": [0.68, -0.46, 0.6], "H236": [-0.7, 1.42, -0.88], "H235": [-2.55, 1.51, -1.88], "Si162": [2.06, 0.31, 0.84], "O113": [0.53, -1.98, -1.79], "Hf214": [1.17, -2.37, 0.06], "O202": [-0.64, 2.16, 1.79], "O171": [2.13, 1.79, 0.11], "O215": [-2.58, -1.62, 0.33], "O106": [1.67, 0.16, -2.69], "Hf134": [0.54, 3.19, 0.43], "Si102": [0.66, -1.08, -3.11], "O135": [-3.33, 0.98, 0.36], "O115": [-0.04, 3.61, -1.43], "Si103": [-2.08, 1.86, -3.24], "Si93": [-1.09, 0.03, -4.33], "Si104": [-0.37, 3.54, -3.03], "Si127": [-4.16, 2.3, 0.82], "O209": [-3.53, 3.66, 0.16], "Si88": [0.15, 1.36, -5.87], "Si92": [-3.84, 2.85, -4.4], "Si87": [-2.53, 4.21, -5.8]}, "top, those over 0.1 Å from the start": {"H237": [0.0, 0.0, 0.0], "H236": [-1.33, 0.26, -0.61], "H235": [-0.98, 0.66, -1.14], "O113": [0.52, -1.9, -1.73], "Hf214": [1.22, -2.49, 0.01], "O115": [-0.02, 3.45, -1.41], "Si103": [-2.22, 1.8, -3.01], "Si93": [-1.15, 0.13, -4.3], "Si104": [-0.47, 3.41, -3.02]}, "end, those over 0.1 Å from the start": {"H236": [-2.55, 1.51, -1.88], "H235": [-0.69, 1.43, -0.88]}}, "run_times": ["r²SCAN relaxation in our DFT code (234 atoms): 97 s on 16 vCPUs (AMD EPYC).", "r²SCAN single point with a search for lower states in our DFT code, 4 runs (234 to 236 atoms): 191 to 1,123 s each on 16 vCPUs (AMD EPYC, Intel Xeon).", "sketches of the reaction's routes from a model of springs: 5 s on 2 vCPUs (AMD EPYC).", "searches for saddles and their ends with a learned potential, and not DFT (236 atoms): 114 s on one shared H100.", "r²SCAN single point in our DFT code, 2 runs (236 atoms): 74 to 115 s each on 16 vCPUs (AMD EPYC 9755, Intel Xeon).", "r²SCAN relaxation of a reaction's end in our DFT code, 4 runs (236 atoms): 100 to 230 s each on 16 vCPUs (AMD EPYC, Intel Xeon).", "r²SCAN elastic band in our DFT code (236 atoms): 5,599 s on 16 vCPUs (Intel Xeon).", "HSE06 relaxation in our DFT code (234 atoms): 419 s on 16 vCPUs (AMD EPYC).", "HSE06 single point with a search for lower states in our DFT code (234 atoms): 46 s on one H200.", "HSE06 relaxation of a reaction's end in our DFT code, 2 runs (236 atoms): 443 to 541 s each on 16 vCPUs (AMD EPYC).", "HSE06 elastic band in our DFT code (236 atoms): 4,190 s on 32 vCPUs (AMD EPYC).", "HSE06 single point with a search for lower states in our DFT code, 3 runs (236 atoms): 1,042 to 2,715 s each on 32 vCPUs (AMD EPYC, Intel Xeon).", "HISS single point with a search for lower states in our DFT code, 3 runs (236 atoms): 948 to 1,884 s each on 32 vCPUs (AMD EPYC, Intel Xeon).", "HISS single point with a search for lower states in our DFT code (234 atoms): 94 s on one H100.", "RPBE single point with a search for lower states in our DFT code, 4 runs (234 to 236 atoms): 123 to 305 s each on 16 vCPUs (AMD EPYC, Intel Xeon, Intel Xeon 6975P-C).", "r²SCAN+rVV10 single point with a search for lower states in our DFT code, 4 runs (234 to 236 atoms): 193 to 612 s each on 16 vCPUs (AMD EPYC, AMD EPYC 9755, Intel Xeon).", "r²SCAN displacements of hydrogen in our DFT code, 3 runs (236 atoms): 846 to 1,088 s each on 16 vCPUs (AMD EPYC 9755, Intel Xeon)."]}